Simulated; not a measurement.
{"film": "amorphous Ga–Zn oxide (Ga:Zn = 1:5)", "defect": "one N in place of an O", "series": "N atoms in place of O in amorphous Ga–Zn oxide (Ga:Zn = 1:5), from site to site", "method": "Plane-wave PAW DFT in our DFT code, at the one k-point (¼, ¼, ¼) and at the film's own fixed lattice. r²SCAN found the structures, with the middle of a smooth cutoff at 330 eV in the searches and then at 540 eV. HSE06, DD-PBE0 and HISS are single points at those structures, at 510 eV. DD-PBE0 has 1/ε∞ = 0.288 of exact exchange, by the film's calculated ε∞, and HISS is a double range-separated hybrid. An even number of electrons was relaxed without spin, and then tested for a lower magnetic state in r²SCAN, but not in the hybrids. \"HSE06, relaxed\" is no single point, but has each structure converged again in HSE06. At each charge DFT relaxed starting structures about the site. Where a first round of those gave a form of the wanted sort, with an even number of electrons, a learned potential proposed more. The lowest form of that sort was taken, which needn't be the lowest in the cell. Where hops were searched, it then settled, step by step, into any lower minimum that it reaches with its charge kept, either over less than 0.2 eV or, if that minimum is no hop away, by a way no higher than its lowest hop. The film wasn't annealed about it. At −1 it's the ion N³⁻ at the chosen O's site, or within 2.5 Å of it. At 0 that N has one hole, and at +1 it's bonded to a neighbouring O, wherever the two then lie. A lone N with two holes, or one that is bonded to several O, wasn't searched. A single hole counts as trapped if two atoms have at least 0.45 of its spin in r²SCAN, by Hirshfeld's moments. r²SCAN tends to spread a hole, and to distort the film too little about it. It may find none where a hybrid would, and the hybrids' single points may bind one too weakly. That, or a missed form, would make the correlation energy U too low. A formation energy has the Fermi level at the same method's conduction edge, counts N from ½N₂ and O from ½O₂ at rest, and has Kumagai and Oba's correction for a charge's images. A level (q/q′) is the Fermi level at which those charges' lowest forms tie. Unless they say otherwise, levels are counted from the same method's conduction edge in the perfect cell, with its atoms at rest, so a positive one is in the band. The valence edge is that cell's highest filled level, and a level under it means that the holes would rather be in the band. Two charges' forms may lie at different places, and what is calculated from both then includes the energy of that move. The edges are from a 2×2×2 mesh through Γ. Electrons that spread over more than a quarter of the atoms are the band's, and give no value. Atoms' charges and spins, lengths and harmonic wavenumbers are r²SCAN's, the last with all but the defect's own atoms held. A free energy adds the ideal gases, those atoms' modes and an O₂'s spin states, less the chosen O's three modes for each O of the film that those atoms include or replace, and no other change in the film's vibrations or edges. To see whether the glass itself had relaxed, each of r²SCAN's forms was undone and relaxed, which can miss a gain. A form one hop away wasn't, and may include one. It's the end of a hop that was recorded, and others may end lower. In, Ga and Zn count as bonded to O, F or N within 2.65, 2.35 and 2.5 Å, and to Cl within 0.35 more. Two anions are bonded within 2.1 Å, or 2.3 with Cl. A metal's count of O leaves out an added O₂. Its bond to O is broken or made if it passes that length by 0.15 Å on both sides. Coordinates are in Å from the middle of the defect's anions, or from the O that has most of a lone hole, as are a form's distances to the chosen site and to other forms. The film's change leaves out any atom that is added or taken out, with its bonds.", "film's_making": "The film is modelled by 7 cubic, periodic and stoichiometric cells of 150 atoms, with no surface and no hydrogen of their own. A learned potential cooled each from a melt, at 30 K/ps from 1,900 to 700 K, at no pressure. Most compositions were cooled more slowly, but those like this one then tend to crystallise. 1 more of this film's cells was dropped for beginning to crystallise. r²SCAN relaxed the cells to zero pressure, though a cube keeps a shear stress of about 1 GPa, and aged them: it put a vacancy (neutral, and +2) or a proton at each O, or a hydride beside each metal atom, relaxed, undid that and relaxed again, and kept any form that was over 0.04 eV lower with no O–O or metal–metal bond. A wider search can still find lower ones. A sputtered or ALD film isn't made so, and its structure may differ.", "known_errors": "At 30 sites of ten such defects in three compositions, r²SCAN's search was repeated with up to twice the starts and other random shakes. Of their 55 forms, 51 kept their energy within 0.05 eV. The other four differed by 0.3 to 0.5 eV (20 to 35% of r²SCAN's mean gap), two each way, so a search can miss a lower form. In cells four times as large, relaxed again in r²SCAN at the lower cutoff and with no new search, 55 formation energies moved by 0.13 eV, and 39 levels by 0.12 (root mean squares; both about 9% of that gap). Those of charged added O, of two holes and of two trapped electrons moved by up to 0.5. At the same structures, 16 r²SCAN levels differed in VASP by 0.04 eV, and 47 formation energies by 0.08 (root mean squares; 3 and 6% of that gap). From each method's conduction edge, 27 two-electron levels of added O, and of N, F or Cl in an O's place, lay on average 0.60 eV higher in r²SCAN than in the RPA with G₀W₀'s edge, and 0.42 higher in HSE06 (20 and 14% of G₀W₀'s gap). DD-PBE0's and HISS's differed from the RPA's by 2 and 4% of it (root mean squares).", "lab_check": "No energy or level of this defect in an amorphous film was compared with a measurement, so those and their trends with composition are unchecked. In crystals, the enthalpies of making Zn₃N₂, GaN and InN from their metals' oxides and N₂, with O₂ given off, were compared with measured ones, at 298 K and with r²SCAN's harmonic modes. HSE06's were 8% too low (0.39 eV for each N; a root mean square), which misses our bar of 0.2 eV, DD-PBE0's 8%, r²SCAN's 6% and HISS's 3%. HSE06's changes between metals were off by 22% of the measured changes, within our bar of 50%. In crystalline ZnO, the (0/−1) level's depth under the conduction edge was compared with a measured optical threshold. HSE06's was 45% too shallow (0.95 eV), which misses our bar of 0.3 eV, r²SCAN's 72%, DD-PBE0's 30% and HISS's 27%, though a threshold can overstate a level's depth. There HSE06 puts most of the neutral form's hole on N, as is observed. The level's change between oxides is unchecked. HSE06's gap of amorphous InGaZnO₄ is 21% under measured ones, and DD-PBE0's and HISS's are 8 to 9% over.", "cell": {"atoms": "Ga12 Zn60 O78", "side_Å": 12.43, "film's_density_g/cm³": 5.27}, "site": "cell 2, site 142 (Zn4), an O that was chosen at random, apart from its cell's others", "that_O_in_the_perfect_film": {"its_metals_(and_how_many_O_each_has)": "Zn at 1.93 Å (4 O), Zn at 1.95 Å (4 O), Zn at 1.95 Å (4 O), Zn at 2.02 Å (4 O)", "Bader_charge_e": -1.28, "electron's_potential_energy_over_the_mean_at_O_eV": -0.35, "atoms_within_3.5_Å_of_it_xyz": "O 0.00 0.00 0.00; Zn 0.09 1.47 -1.25; Zn -1.74 0.25 0.84; Zn 1.47 -0.70 1.08; Zn 0.05 -1.66 -1.14; O 1.72 -2.25 -0.27; O -1.49 -2.64 -0.54; O -1.50 -0.33 2.68; O -3.10 -0.28 -0.47; O 1.59 1.26 -2.48; O 0.06 3.21 -0.45; O -1.32 1.29 -2.74; O 1.11 -2.21 2.30"}, "cell's_gap_eV": {"r²SCAN": 1.29, "HSE06": 2.49, "DD-PBE0": 3.56, "HISS": 3.38, "HSE06, relaxed": 2.52}, "calculated_static_permittivity_in_the_correction": 11.1, "charges": [{"charge": "+1", "starting_structures": "33, of which 3 shared their charge with a band, or had no bond to hold it", "it_is": "N bonded to an O", "bonds": ["O–N at 1.507 Å"], "its_anions": [{"atom": "O", "its_metals_(and_how_many_O_each_has)": "Zn at 1.89 Å (4 O), Zn at 1.89 Å (4 O)", "Bader_charge_e": -0.9}, {"atom": "N", "its_metals_(and_how_many_O_each_has)": "Zn at 1.92 Å (3 O), Zn at 1.93 Å (3 O), Zn at 1.96 Å (3 O)", "Bader_charge_e": -0.84}], "from_the_chosen_site_Å": 0.89, "film's_change": {"furthest_move": "O by 1.96 Å", "move_over_0.5_Å": "4 O and 3 Zn", "bonds_broken": "3 Zn–O", "bonds_made": "3 Zn–O"}, "atoms_within_3.5_Å_xyz": "O 0.57 0.12 0.48; N -0.57 -0.12 -0.48; Zn -0.56 1.26 -1.82; Zn 1.52 -1.44 0.97; Zn -2.30 0.03 0.33; Zn -0.50 -1.83 -1.44; Zn 1.32 1.78 0.97; O 1.15 -2.65 -0.67; O -2.17 -0.57 2.20; O -0.58 3.03 -1.01; O -0.54 2.60 1.89; O 0.96 1.10 -3.05; O 0.47 -2.79 1.93", "its_own_atoms'_wavenumbers_cm⁻¹": [811, 641, 583, 553, 388, 148], "highest_filled_Kohn–Sham_level,_where_it's_over_the_valence_edge_and_lies_at_the_defect,_from_the_conduction_edge_eV": {"r²SCAN": -0.92, "HSE06": -2.04, "DD-PBE0": -3.09, "HISS": -2.89, "HSE06, relaxed": -1.87}, "formation_energy_eV": {"r²SCAN": 5.94, "HSE06": 6.24, "DD-PBE0": 6.76, "HISS": 6.9, "HSE06, relaxed": 6.2}, "of_which_the_images'_correction_in_r²SCAN_eV": 0.11, "to_add_for_a_free_energy_eV": {"against": "1 bar of N₂ and 0.2 bar of O₂"}}, {"charge": "0", "starting_structures": "8, of which 1 shared their charge with a band, or had no bond to hold it", "its_anions": [{"atom": "N", "its_metals_(and_how_many_O_each_has)": "Zn at 1.92 Å (3 O), Zn at 1.93 Å (3 O), Zn at 1.94 Å (3 O), Zn at 2.01 Å (3 O)", "Bader_charge_e": -1.24, "spin": 0.54}], "atoms_with_at_least_0.1_of_the_hole's_spin": [{"atom": "N", "its_metals_(and_how_many_O_each_has)": "Zn at 1.92 Å (3 O), Zn at 1.93 Å (3 O), Zn at 1.94 Å (3 O), Zn at 2.01 Å (3 O)", "Bader_charge_e": -1.24, "spin": 0.54, "is_the_defect's_own_atom": true}], "from_the_chosen_site_Å": 0.06, "film's_change": {"furthest_move": "Zn by 0.12 Å"}, "atoms_within_3.5_Å_xyz": "N 0.00 0.00 0.00; Zn 1.42 -0.71 1.08; Zn -1.73 0.34 0.80; Zn -0.01 1.40 -1.34; Zn 0.10 -1.61 -1.20; O 1.73 -2.31 -0.31; O -1.44 -2.61 -0.60; O -1.54 -0.34 2.65; O -3.11 -0.27 -0.49; O 0.03 3.14 -0.50; O 1.54 1.24 -2.53; O -1.36 1.28 -2.83; O 1.12 -2.25 2.28; O 3.00 0.11 1.77", "formation_energy_eV": {"r²SCAN": 4.45, "HSE06": 4.74, "DD-PBE0": 4.79, "HISS": 4.91, "HSE06, relaxed": 4.72}}, {"charge": "−1", "starting_structures": "22", "it_is": "a nitride ion", "its_anions": [{"atom": "N", "its_metals_(and_how_many_O_each_has)": "Zn at 1.87 Å (3 O), Zn at 1.89 Å (3 O), Zn at 1.89 Å (3 O), Zn at 1.94 Å (3 O)", "Bader_charge_e": -1.51}], "from_the_chosen_site_Å": 0.06, "film's_change": {"furthest_move": "Zn by 0.13 Å"}, "atoms_within_3.5_Å_xyz": "N 0.00 0.00 0.00; Zn 0.14 1.41 -1.22; Zn -1.70 0.25 0.79; Zn 1.41 -0.69 1.06; Zn -0.03 -1.59 -1.10; O 1.69 -2.36 -0.32; O -1.59 -0.36 2.69; O -1.54 -2.71 -0.60; O -3.16 -0.30 -0.49; O 0.05 3.22 -0.53; O 1.58 1.29 -2.57; O -1.35 1.29 -2.80; O 1.13 -2.26 2.30", "its_own_atoms'_wavenumbers_cm⁻¹": [695, 611, 494], "highest_filled_Kohn–Sham_level,_where_it's_over_the_valence_edge_and_lies_at_the_defect,_from_the_conduction_edge_eV": {"r²SCAN": -0.57, "HSE06": -1.61, "DD-PBE0": -2.64, "HISS": -2.35, "HSE06, relaxed": -1.63}, "formation_energy_eV": {"r²SCAN": 3.8, "HSE06": 3.58, "DD-PBE0": 3.17, "HISS": 3.41, "HSE06, relaxed": 3.56}, "of_which_the_images'_correction_in_r²SCAN_eV": 0.15, "to_add_for_a_free_energy_eV": {"against": "1 bar of N₂ and 0.2 bar of O₂", "100 °C": -0.05}}], "between_the_charges'_forms_in_r²SCAN_Å": {"+1 and 0": 0.8, "+1 and −1": 0.8, "0 and −1": 0.0}, "levels_from_the_conduction_edge_eV": {"(+1/−1)": {"r²SCAN": -1.07, "HSE06": -1.33, "DD-PBE0": -1.79, "HISS": -1.74, "HSE06, relaxed": -1.32}, "(+1/0)": {"r²SCAN": -1.49, "HSE06": -1.5, "DD-PBE0": -1.97, "HISS": -1.99, "HSE06, relaxed": -1.49}, "(0/−1)": {"r²SCAN": -0.65, "HSE06": -1.16, "DD-PBE0": -1.62, "HISS": -1.5, "HSE06, relaxed": -1.15}}, "those_levels_over_the_valence_edge_eV": {"(+1/−1)": {"r²SCAN": 0.22, "HSE06": 1.16, "DD-PBE0": 1.77, "HISS": 1.64, "HSE06, relaxed": 1.2}, "(+1/0)": {"r²SCAN": -0.2, "HSE06": 0.99, "DD-PBE0": 1.59, "HISS": 1.39, "HSE06, relaxed": 1.04}, "(0/−1)": {"r²SCAN": 0.64, "HSE06": 1.33, "DD-PBE0": 1.94, "HISS": 1.89, "HSE06, relaxed": 1.37}}, "correlation_energy_U,_the_second_electron's_level_less_the_first's_eV": {"r²SCAN": 0.84, "HSE06": 0.34, "DD-PBE0": 0.35, "HISS": 0.49, "HSE06, relaxed": 0.33}, "stablest_of_these_charges_at_the_conduction_edge,_before_any_hop": {"r²SCAN": "−1", "HSE06": "−1", "DD-PBE0": "−1", "HISS": "−1", "HSE06, relaxed": "−1"}, "those_methods_agree_on_it": true, "formation_energy_of_this_site's_bare_vacancy,_before_any_settling_elsewhere,_by_charge_eV": {"+2": {"r²SCAN": 5.07, "HSE06": 5.53, "DD-PBE0": 6.53, "HISS": 6.72, "HSE06, relaxed": 5.54}, "0": {"r²SCAN": 3.82, "HSE06": 3.7, "DD-PBE0": 3.81, "HISS": 4.2, "HSE06, relaxed": 3.69}}, "energy_of_filling_it_from_½N₂,_with_electrons_at_the_conduction_edge_eV": {"from charge 0 to −1": {"r²SCAN": -0.02, "HSE06": -0.12, "DD-PBE0": -0.64, "HISS": -0.79, "HSE06, relaxed": -0.12}, "from charge +2 to −1": {"r²SCAN": -1.27, "HSE06": -1.95, "DD-PBE0": -3.36, "HISS": -3.31, "HSE06, relaxed": -1.98}}, "notes": ["In r²SCAN the level (+1/0) is under the valence edge, so that charge's holes would rather be in the band."], "note_on_the_runs": "A run of rough relaxations has up to four, with the time of all and the steps of the longest.", "run_times": ["rough r²SCAN relaxations of a search, in our DFT code, 33 runs (150 atoms): 48 to 1,306 s each on 4 vCPUs (AMD EPYC, Intel Xeon).", "relaxations with a learned potential, and not DFT, 2 runs (150 atoms): 5 to 7 s each on one shared H100.", "r²SCAN relaxation and single point, in our DFT code, 4 runs (150 atoms): 175 to 545 s each on 8 vCPUs (AMD EPYC, Intel Xeon).", "single points in HSE06, DD-PBE0, HISS, with the search for lower states, in our DFT code, 4 runs (150 atoms): 37 to 146 s each on one H100.", "HSE06 relaxation and single point, in our DFT code, 4 runs (150 atoms): 19 to 43 s each on one H100.", "r²SCAN force constants by finite differences, in our DFT code, 3 runs (150 atoms): 206 to 839 s each on 8 vCPUs (AMD EPYC, Intel Xeon).", "the molecule N₂ in each method, with its modes, in our DFT code (2 atoms): 271 s on 8 vCPUs (AMD EPYC 9755).", "the molecule O₂ in each method, in our DFT code (2 atoms): 270 s on 8 vCPUs (AMD EPYC).", "single points in r²SCAN, HSE06, DD-PBE0, HISS, with the search for lower states, in our DFT code (150 atoms): 101 s on one H100.", "single points in HSE06, with the search for lower states, in our DFT code (150 atoms): 35 s on one H100."]}